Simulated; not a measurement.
{"formula": "CsTlPb2Sb2", "space_group": "P-3m1", "property": "band gap", "method": {"name": "HSE06, without phonons or spin–orbit coupling, but for the values that name the coupling", "program": "dft", "known_error": "In our tests HSE06 closed several narrow gaps, of up to 0.3 eV, and an optical one of 0.75 eV. A zero can also be false where the real crystal has a lower symmetry."}, "values": {"band_gap_eV": 0.0, "band_gap_with_spin_orbit_eV": 0.0}, "structure": {"cell": {"a": 5.601, "c": 7.958}, "sites": [["Cs", "1a", 0, 0, 0], ["Tl", "1b", 0, 0, 0.5], ["Pb", "2d", "1/3", "2/3", 0.3284], ["Sb", "2d", "1/3", "2/3", 0.7075]], "relaxed_in": "r²SCAN+rVV10", "starting_structure": "a calculated one from the Alexandria database"}, "ground_state": {"method": "r²SCAN+rVV10", "program": "dft", "energy_above_hull_meV_per_atom": 11, "band_gap_eV": 0.0, "band_gap_with_spin_orbit_eV": 0.0, "magnetic_order": "none"}, "notes_on_the_results": {"notes": ["When HSE06 is made self-consistent with spin–orbit coupling, there is still no gap."]}, "run_times": {"this_property": ["HSE06 single point with band energies (6 atoms, 100 k-points, bands at 4 k-points): 13 s on 16 vCPUs (AMD EPYC).", "r²SCAN+SOC single point with band energies (6 atoms, 144 k-points, with a search for the band edges over many further k-points): 46 s on 16 vCPUs (Intel Xeon).", "HSE06+SOC single point with band energies (6 atoms, 100 k-points, bands at 3 k-points): 5.9 min on 16 vCPUs (Intel Xeon).", "r²SCAN single point, 2 runs (6 atoms): 6 s (48 k-points) and 15 s (525 k-points) on 4 vCPUs (Intel Xeon).", "r²SCAN single point with band energies (6 atoms, 240 k-points, bands at 131 k-points): 37 s on 4 vCPUs (Intel Xeon).", "Together these used 1.9 vCPU-hours."]}}